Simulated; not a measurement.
{"formula": "In12Ga2Sn5", "space_group": "C2/m", "property": "Mössbauer parameters", "of": {"nucleus": "119Sn"}, "method": {"name": "r²SCAN", "program": "dft", "known_error": "In our tests its isomer shifts missed 27 measured ones by 0.12 mm/s on average, and its splittings were typically a quarter off, and too large for tin(II)."}, "notes": ["The parameters are for atoms at rest. Velocities are for the γ ray of 23.87 keV. The splitting has the sign of eQVzz, for the excited level's tabulated quadrupole moment Q of −132 mb (Stone, IAEA, INDC(NDS)-0833, 2021). A site's number counts its element's sites in the structure's order.", "The isomer shift is against CaSnO₃ or SnO₂, from the density at the nucleus by a straight line that is fitted to the measured shifts of 27 sites. How well it ranks similar crystals hasn't been tested.", "Spin–orbit coupling is left out, which can move the gradients at and beside In and Sn. In our tests it moved some heavy elements' by next to nothing, and Bi's in Bi₂Se₃ by over half.", "The remaining notes are on the crystal's structure and ground state.", "r²SCAN puts grey tin, the reference for Sn, about 0.1 eV per atom too far below white tin, the metal (against the real difference in Mehl et al., arXiv:2010.07168). So a metal's formation energy can be about 0.1 eV too high for each Sn atom, as our fit to measured intermetallics also finds, with a wide scatter. That changes its energy above the hull only where elemental Sn is a competing phase."], "values": {"sites": {"Sn1": {"isomer_shift_mm_per_s": 2.52, "quadrupole_splitting_mm_per_s": 0.79, "Vzz_1e21_V_per_m2": -9.27, "asymmetry": 0.44, "Vzz_axis": "towards a neighbouring In"}, "Sn2": {"isomer_shift_mm_per_s": 2.61, "quadrupole_splitting_mm_per_s": 0.42, "Vzz_1e21_V_per_m2": -4.93, "asymmetry": 0.44, "Vzz_axis": "at 24° to its shortest bond (to In)"}, "Sn3": {"isomer_shift_mm_per_s": 2.8, "quadrupole_splitting_mm_per_s": 0.3, "Vzz_1e21_V_per_m2": -3.49, "asymmetry": 0.57, "Vzz_axis": "along c"}}, "mean_isomer_shift_mm_per_s": 2.67}, "structure": {"cell": {"a": 15.967, "b": 7.233, "c": 8.91, "beta": 98.83}, "sites": [["In", "4i", 0.04, 0, 0.1871], ["In", "4i", 0.475, 0, 0.3096], ["In", "8j", 0.1475, 0.2747, 0.4811], ["In", "8j", 0.1617, 0.2098, 0.8789], ["Ga", "4g", 0, 0.3142, 0], ["Sn", "2c", 0, 0, 0.5], ["Sn", "4i", 0.2335, 0, 0.2724], ["Sn", "4i", 0.3472, 0, 0.8428]], "relaxed_in": "r²SCAN", "starting_structure": "a calculated one from the Alexandria database"}, "ground_state": {"method": "r²SCAN", "program": "dft", "energy_above_hull_meV_per_atom": 79, "magnetic_order": "none"}, "notes_on_the_results": {"notes": ["At Sn2, a coarser mesh of k-points changes the quadrupole splitting by 0.03 mm/s.", "At Sn3, a coarser mesh of k-points changes the quadrupole splitting by 0.04 mm/s.", "By Löwdin's projections, Sn1's valence shell holds 1.45 s and 2.49 p electrons, of which the p orbital along the axis of Vzz holds 0.88 electrons, and the two across it 0.80 each on average; Sn2's valence shell holds 1.49 s and 2.42 p electrons, of which the p orbital along the axis of Vzz holds 0.84 electrons, and the two across it 0.79 each on average; Sn3's valence shell holds 1.56 s and 2.24 p electrons, of which the p orbital along the axis of Vzz holds 0.78 electrons, and the two across it 0.73 each on average. These counts move charge from anions to cations, so they compare only between sites with like neighbours, and to about 0.03 electron. In our tests an imbalance of under 0.2 electron followed the gradient poorly. In a few test crystals an s electron was worth about +3.6 mm/s of shift, and a p electron −0.4."]}, "run_times": {"this_property": ["r²SCAN single point with electric field gradients, 2 runs (19 atoms): 26 s (392 k-points) and 32 s (192 k-points) on 16 vCPUs.", "r²SCAN single point (19 atoms, 192 k-points): 42 s on 16 vCPUs (Intel Xeon).", "Together these used 27 vCPU-minutes."]}}